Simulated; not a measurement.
{"formula": "La2CuScTe5", "space_group": "Cmc2_1", "property": "surface energy and band edges", "of": {"face": "(0 2 1)", "terminations": ["Te, with Te at 0.86 Å and 2 La at 1.09 Å beneath it as cut", "Te, with Te at 0.14 Å and La at 0.97 Å beneath it as cut"]}, "method": {"name": "r²SCAN+rVV10 on a slab", "program": "dft"}, "notes": ["The cut breaks 13.1 La–Te (3.21 to 3.46 Å) bonds per nm², for the two new faces together.", "The slab's two sides differ, so its energy and stress are their means, and any pair of numbers is in the order of the terminations.", "The slab is bare and stoichiometric. A learned potential (PET-OMat) chose its cut.", "The values leave out spin–orbit coupling.", "The remaining notes are on the crystal's structure and ground state.", "r²SCAN+rVV10 puts Cu's and Ag's filled d levels too high, so such a compound's gap is typically 0.6 to 1.1 eV too narrow, and can close."], "caution": "Some of these results are doubtful; see the notes after them.", "values": {"mean_surface_energy_J_per_m2": null, "ionisation_energy_eV": null, "electron_affinity_eV": null}, "structure": {"cell": {"a": 4.311, "b": 18.846, "c": 12.849}, "sites": [["La", "4a", 0, 0.1113, 0], ["La", "4a", 0, 0.1251, 0.3807], ["Cu", "4a", 0, 0.4266, 0.2355], ["Sc", "4a", 0, 0.1895, 0.678], ["Te", "4a", 0, 0.0445, 0.6333], ["Te", "4a", 0, 0.288, 0.0255], ["Te", "4a", 0, 0.3064, 0.3366], ["Te", "4a", 0, 0.3497, 0.6874], ["Te", "4a", 0, 0.5, 0.4057]], "relaxed_in": "r²SCAN+rVV10", "starting_structure": "a calculated one from the Alexandria database", "slab": {"atoms": 54, "thickness_A": 22.8, "surface_cell": {"a": 4.31, "b": 16.08, "gamma": 82.3}}}, "ground_state": {"method": "r²SCAN+rVV10", "program": "dft", "energy_above_hull_meV_per_atom": 2, "magnetic_order": "none"}, "notes_on_the_results": {"notes": ["As cut, the slab seems to have an electric field inside, from a polar cut or from charge that passes between its sides, and it wasn't relaxed. Another termination of this face needn't have one. Such a field tilts a slab's levels, and makes its energy depend on its thickness. So its figures are unreliable, and none is given as a value.", "The remaining notes are on the crystal's structure and ground state.", "The ground state's band edges weren't searched for again with spin–orbit coupling, so its gap with that may be too wide."], "on_the_method": {"known_error": "None applies, since it gives no value."}}, "run_times": {"this_property": ["The learned potential PET-OMat, first guess at the structure, which DFT may not use (18 atoms): 10 s on 4 vCPUs (AMD EPYC).", "The learned potential PET-OMat, screening and relaxations of candidate slabs, 4 runs (at most 128 atoms): from 49 s (1 face) to 4.3 min (14 faces) on 16 vCPUs, summing to 10 min.", "r²SCAN+rVV10 relaxation in a fixed cell, 6 runs (cell with vacuum): from 59 s (54 atoms, 12 k-points, 4 steps) to 3.6 min (54 atoms, 6 k-points, 9 steps) on 16 vCPUs, summing to 12 min.", "r²SCAN+rVV10 relaxation in a fixed cell (90 atoms, 18 k-points, cell with vacuum, 8 steps): 9.3 min on 32 vCPUs (Intel Xeon).", "r²SCAN+rVV10 single point, 25 runs: from 20 s (18 atoms, 70 k-points) to 13 min (72 atoms, 42 k-points, cell with vacuum) on 16 vCPUs, summing to 98 min.", "r²SCAN+rVV10 single point with band energies, 4 runs: from 9 s (18 atoms, 60 k-points, bands at 1 k-point) to 16 min (90 atoms, 26 k-points, bands at 14 k-points, cell with vacuum) on 16 vCPUs, summing to 25 min.", "HSE06 single point, 2 runs (18 atoms, 60 k-points): 33 to 48 s each on 32 vCPUs (AMD EPYC).", "HSE06 single point, 2 runs (36 atoms, cell with vacuum): 69 s (4 k-points) and 10 min (8 k-points) on 16 vCPUs.", "Together these used 48 vCPU-hours.", "These runs were for 6 cuts of its faces together."]}}